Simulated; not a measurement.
{"formula": "SrGaTcO5", "space_group": "C2/c", "property": "magnetic ground state among collinear orders", "method": {"name": "r²SCAN", "program": "dft", "known_error": "On insulators without a U in our tests, it told rightly whether a magnet has a net moment or is an antiferromagnet in 124 of 135, missed measured ordered moments by 0.4 μB on average, and gave an order to 9 of 22 that really have none. Its competing phases and elements may have used any of our builds. Put on one zero, their energies agreed within 0.13 meV per atom in nine of ten, but about one magnetic run in fifty ended in another state."}, "notes": ["The moments are spins alone, and a site's is that within a sphere whose radius is about 0.4 of its atom's shortest bond. That holds only a third to three quarters of a 4d or 5d ion's spin.", "A label such as O1 counts that element's sites, in the structure's order."], "caution": "Some of these results are doubtful; see the notes after them.", "values": {"magnetic_order": "antiferromagnetic", "kind_of_order_is_decided_in_this_method": true, "net_moment_μB_per_formula_unit": 0.0, "site_moments_μB": {"Tc": [1.03, -1.03], "O1": [0.06, -0.06], "O2": [0.07, -0.07], "O3": [0.1, -0.1]}, "list_of_orders": [{"order": "the ground state's order (spins opposed in none of the Tc–Tc pairs at 3.66 Å and all at 5.74 Å)", "energy_meV_per_magnetic_atom": -11.6}, {"order": "spins opposed in none of the Tc–Tc pairs at 3.66 Å and half at 5.74 Å", "energy_meV_per_magnetic_atom": -6.8}, {"order": "parallel spins", "energy_meV_per_magnetic_atom": 0}, {"order": "spins opposed in half of the Tc–Tc pairs at 3.66 Å and all at 5.74 Å", "energy_meV_per_magnetic_atom": 18.2}, {"order": "spins opposed in all of the Tc–Tc pairs at 3.66 Å and all at 5.74 Å", "energy_meV_per_magnetic_atom": 87}]}, "structure": {"cell": {"a": 6.851, "b": 9.211, "c": 7.3, "beta": 114}, "sites": [["Sr", "4e", 0, 0.332, 0.25], ["Ga", "4e", 0, 0.6909, 0.25], ["Tc", "4a", 0, 0, 0], ["O", "4e", 0, 0.0481, 0.25], ["O", "8f", 0.0988, 0.2011, 0.5944], ["O", "8f", 0.2006, 0.4388, 0.9143]], "relaxed_in": "r²SCAN", "starting_structure": "a calculated one from the Alexandria database"}, "ground_state": {"method": "r²SCAN", "program": "dft", "energy_above_hull_meV_per_atom": 50}, "notes_on_the_results": {"notes": ["By their coarse meshes of k-points, the list's energies can be several meV off.", "Spins are parallel out to 3.65 Å, and opposed in all of the Tc–Tc pairs at 5.74 Å and in all at 6.01 Å. The spins form alternating (010) layers, 4.6 Å apart. The pairs that O bridges at over 140° are Tc–O–Tc at 3.65 Å (153°), all parallel.", "This is the lowest state found from ten collinear starts. The list's distances and energies, per Tc, are from rougher runs with fewer k-points, on the structure relaxed from parallel spins. With the two compared states relaxed and with the full k-points, this state lies 14.8 meV per Tc below parallel spins. The list leaves out further states, from +22 up.", "Without a U, the gap in r²SCAN of a compound with moments on an open d shell can be several times too narrow."]}}